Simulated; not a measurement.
{"step": "Rh(CH2CHCH2)(CO)2* → Rh(CO)2* + CH2CHCH2*", "covered_by": "Rh*, 16 in the cell, or 15.8 a nm²", "face": "RhAl(110)", "about": "Part of a network of reactions for the thermal atomic layer deposition of RhAl on itself. The slab was cut from the crystal at rev-vdW-DF2's lattice (a = 2.990 Å), and is 6.4 Å thick, with its lowest 50% of atoms held and Al and Rh outermost. In rev-vdW-DF2 it had the lowest surface energy of 8 endings of 5 low-index faces that aren't polar, each in its smallest cell, at chemical potentials midway between those of the film's equilibria with its two neighbouring solids. In rev-vdW-DF2's tests of this slab with Cl, CO and an adatom, a finer k-mesh than the energies' moved an energy of adsorption by up to 0.04 eV (2.3%), a wider cell (where the site was the same) by 0.009 eV (0.5%), and more held layers by 0.06 eV (3.7%), where the percentages are of those energies' mean size.", "method": "Plane-wave PAW DFT in our DFT code. rev-vdW-DF2 made the structures and vibrations, from starts that learned potentials proposed, and r²SCAN+rVV10, optB88-vdW and RPBE are single points on those structures. optB88-vdW is close kin to rev-vdW-DF2, so their agreement shows little. RPBE has no dispersion, so it binds large fragments too weakly, to the slab and to each other. A star marks what is adsorbed. Energies are electronic, with no zero-point energy unless they say so. PET-MAD ran with D3 dispersion. The slab is Al32Rh32, with its lowest 32 atoms held, in a cell of 1.01 nm² by 25 Å, with a dipole correction. Its k-mesh is 2×2 shifted for structures and 3×3 for energies, which are extrapolated from a Gaussian smearing of 0.2 eV. Each energy had a search for lower electronic states. rev-vdW-DF2's also tested for a magnet, and the other methods have spin only where it found one. In a bond or a structure the slab's atoms are marked (s) and the layer's (l), and z is from the slab's highest atom under the layer alone. Atoms count as bonded within 1.22 times the sum of their covalent radii plus 0.1 Å, and hollows of different stacking aren't told apart. Wavenumbers are with the slab held still, so by the reduced mass the stretch of a bond to one of its atoms is too low, by up to about half where that atom is much the lighter. The layer is held still too, so the stretch of a heavy atom's bond to one of its light atoms can be several times too low. The layer serves as the surface. Its atoms stay near their places in the lowest arrangement found in which all touch the slab, and none of the slab's moves by over about 1.8 Å. Each energy is taken against that layer alone. Whatever the equation names is added to the whole layer. Whether such a layer would form, or last at a process's temperature, isn't tested here. Each reactant and product is at its lowest found, in a cell of its own with the whole layer.", "the_layer_alone_in_rev-vdW-DF2": {"copies_by_their_bonds": {"Rh to 1 Al and 2 Rh": 6, "Rh to 2 Al and 1 Rh": 6, "Rh to 2 Al and 2 Rh": 4}, "contacts_of_bonding_length_between_copies": {"Rh–Rh": 44}}, "search": "The learned potential PET-MAD began 32 scans, and refined the lowest. DFT tried 3 of its lowest paths, and a lower one may exist. Moves between sites are taken to be faster than the step.", "known_errors": ["Against 15 barriers of small molecules on Ru, Rh, Ir and NiAl, derived from measurements (three are those of functionals that match molecular beams, one of them RPBE), the mean absolute error was 0.41 eV (46% of the mean size) in rev-vdW-DF2, 0.50 (55%) in r²SCAN+rVV10, 0.35 (39%) in optB88-vdW and 0.16 (18%) in RPBE. On average rev-vdW-DF2 put the 7 from the gas 0.56 eV (77%) too low, the 5 splittings on the surface 0.29 eV (31%) too low and the 3 recombinations 0.28 eV (22%) too high. In rev-vdW-DF2, 29 differences between them of over 0.2 eV (0.87 on average) were 58% off, and 86% had the right sign. So rev-vdW-DF2 missed our pass mark (0.2 eV and 25%, with differences under 50% off and 85% right in sign). RPBE met it. Trends between faces are barely tested. No measured case had a halogen, a precursor or a large ligand, or was on Mo or a silicide.", "In all 26 whole reactions that were checked against tabulated enthalpies (of metal halides, carbonyls and RuO₄), all four methods put the way from the gaseous precursor to the film too far uphill, by a mean 1.6 to 1.9 eV a molecule (47% to 57% of the mean size). Their spread doesn't show this error, and how it's shared among the steps is unknown.", "That check is of clean faces. Among spectators only two values were checked, water's binding among O on Ru and CO's barrier to burning among O on Rh (with 0.44 of a layer, against the measured 0.5), and the mean absolute error was 0.18 eV (20% of the mean size) in rev-vdW-DF2, 0.33 (37%) in r²SCAN+rVV10, 0.18 (21%) in optB88-vdW and 0.27 (30%) in RPBE. These are too few for a pass.", "A lower arrangement may exist. A fragment that is no step's reactant has seldom had such a start.", "Of 161 random states and tops on covered faces, a search twice as long from another seed found one lower by over 0.1 eV for 29 (18%), by 1.12 eV at most, and only a higher one for 25. It found one for 1 of the 2 that had none.", "In 14 random cases with no spin in the narrower cells, VASP's r²SCAN+rVV10 gave the saddles' heights over their two ends within 0.008 eV of this program's on average (1.0% of their mean size), and 0.04 eV at worst."], "outcome": "The top is a saddle that was converged on DFT's forces, with a negative curvature along its mode. DFT relaxations from its two sides gave the structures before and after it. Those could stop at 0.05 eV/Å, so either may be a shelf and no true minimum. The saddle's mode hardly changes the reacting Rh–C distance, so it's mainly another motion, such as a turn, a slide or an approach to the slab.", "top_above_the_reactants_eV": {"covered": {"rev-vdW-DF2": 1.33, "r²SCAN+rVV10": 1.37, "optB88-vdW": 1.33, "RPBE": 1.61, "range": "0.28 eV, 20% of their mean size (0.04 eV without RPBE)"}, "clean": {"rev-vdW-DF2": 0.53, "r²SCAN+rVV10": 0.51, "optB88-vdW": 0.51, "RPBE": 0.77}}, "top_above_the_free_molecule_eV": {"covered": {"rev-vdW-DF2": -2.4, "r²SCAN+rVV10": -2.87, "optB88-vdW": -2.33, "RPBE": -0.34, "range": "2.53 eV, 127% of their mean size (0.54 eV without RPBE)", "signs": "agree"}, "clean": {"rev-vdW-DF2": -2.42, "r²SCAN+rVV10": -2.82, "optB88-vdW": -2.38, "RPBE": -0.69}}, "rise_of_the_top_from_the_clean_face_eV": {"rev-vdW-DF2": 0.02, "r²SCAN+rVV10": -0.05, "optB88-vdW": 0.05, "RPBE": 0.35, "range": "0.40 eV, 340% of their mean size (0.10 eV without RPBE)", "signs": "differ"}, "rates": {"about": "By transition-state theory, at kT/h over the highest in free energy of the top and the two sides, with no tunnelling, diffusion or count of equivalent paths. Where two fragments meet, a constant is per site, and is to be multiplied by both coverages. The adsorbate's atoms vibrate harmonically on a rigid slab, with imaginary modes and those under 50 cm⁻¹ raised to that, which understates the entropy of what is loosely bound. They leave out the layer's own vibrations and the entropy of its arrangements. The products apart have no energy here, so no rise to them is counted.", "°C": [200, 300, 400], "forward": {"rev-vdW-DF2_zero_point_change_to_the_top_eV": -0.11, "rev-vdW-DF2_prefactor_over_the_top_at_300_°C_per_s": "2.5e+12", "log10_rate_constant_per_s": {"rev-vdW-DF2": [-0.7, 1.6, 3.3], "r²SCAN+rVV10": [-1.0, 1.3, 3.0], "optB88-vdW": [-0.6, 1.7, 3.3], "RPBE": [-3.6, -0.8, 1.2], "range": [3.0, 2.5, 2.1], "range_without_RPBE": [0.4, 0.4, 0.3]}}, "from_the_gas": {"about": "Of an ideal gas that is trapped at every collision, and then either leaves or takes this step, on 15 sites a nm².", "collisions_per_site_and_s_at_10_Pa": [5700.0, 5200.0, 4800.0], "log10_chance_per_collision": {"rev-vdW-DF2": [0.0, 0.0, 0.0], "r²SCAN+rVV10": [0.0, 0.0, 0.0], "optB88-vdW": [0.0, 0.0, 0.0], "RPBE": [-2.2, -2.9, -3.3], "range": [2.2, 2.9, 3.3], "range_without_RPBE": [0.0, 0.0, 0.0]}}}, "in_rev-vdW-DF2": {"apart": {"Rh(CH2CHCH2)(CO)2*": "Rh to 4 Rh; C to 1 Rh; C to 2 Rh"}, "along_the_path": {"before": {"eV_against_the_top_on_the_structures_mesh": -1.11, "parting_Rh1–C5_Å": 2.2, "bonded": "Rh to 4 Rh; C to 1 Rh (×2); C to 2 Rh"}, "top": {"eV_against_the_top_on_the_structures_mesh": 0.0, "parting_Rh1–C5_Å": 2.23, "bonded": "Rh to 4 Rh; H to 1 Rh; C to 1 Rh (×2); C to 2 Rh"}, "after": {"eV_against_the_top_on_the_structures_mesh": -0.87, "parting_Rh1–C5_Å": 3.25, "bonded": "Rh to 4 Rh; C to 1 Rh (×4); C to 2 Rh"}}, "at_the_top": {"bonds_to_the_slab_Å": {"Rh1–Rh(l)": [2.47, 2.68, 2.87, 2.93], "H3–Rh(l)": [1.92], "C7–Rh(l)": [2.14], "C10–Rh(l)": [1.91], "C12–Rh(l)": [2.04, 2.06]}, "own_bonds_Å": {"Rh1–C2": 2.48, "Rh1–C5": 2.23, "C2–C5": 1.4, "C5–C7": 1.48, "Rh1–C10": 2.05, "C10–O11": 1.18, "Rh1–C12": 2.12, "C12–O13": 1.2}, "bader_charge_e": -0.45, "bader_charges_e": {"Rh1": 0.3, "C2": -0.16, "C5": -0.07, "C7": -0.11, "C10": 0.83, "O11": -1.09, "C12": 0.68, "O13": -1.06}, "work_function_eV": {"the_layer_alone": 5.35, "with_it": 5.18}, "wavenumbers_cm-1": "200i 55 77 91 120 150 153 172 190 207 215 314 342 362 371 396 402 404 454 479 585 669 765 876 956 974 1001 1106 1132 1318 1387 1429 1677 1800 2495 2903 2926 3030 3080", "structure_Å": "Rh1 0.00 0.00 3.94; C2 1.51 -1.89 4.48; H3 2.03 -2.80 4.04; H4 2.21 -1.26 5.04; C5 0.16 -2.04 4.84; H6 -0.18 -1.58 5.79; C7 -0.64 -3.14 4.27; H8 -1.68 -3.15 4.63; H9 -0.17 -4.12 4.44; C10 -2.01 -0.39 4.02; O11 -2.71 -0.36 4.97; C12 -0.22 2.11 3.91; O13 -0.28 2.73 4.93; Rh(l) -1.83 -0.79 2.15; Rh(l) 1.04 2.11 2.30; Rh(l) -1.60 1.90 2.39; Rh(l) 0.84 -0.53 1.68; Rh(l) 2.02 -2.83 2.13; Rh(l) -0.54 -3.16 2.14"}}, "notes": ["The two faces' tops are bound in unlike ways, so their difference includes a change of path."], "doubts": ["Some of these results are doubtful; see the notes after them."], "notes_on_the_results": {"doubts": ["On PET-MAD 13 of 112 starts of Rh(CH2CHCH2)(CO)2* broke up, so it may split as it lands. Its state is only the lowest that stayed whole."]}, "run_times": ["a search for a fragment's layers with the learned potential PET-MAD (88 atoms): 1,387 s on 16 vCPUs (AMD EPYC).", "anneals by molecular dynamics, and relaxations with a learned potential, and not DFT (80 atoms): 131 s on one shared H100.", "relaxations with a learned potential, and not DFT (80 atoms): 2 s on one shared H100.", "rev-vdW-DF2 relaxation of a slab in our DFT code, 5 runs (80 atoms): 70 to 222 s each on 16 vCPUs (AMD EPYC, Intel Xeon).", "rev-vdW-DF2 single point on a slab in our DFT code, with a search for lower electronic states, 4 runs (80 to 93 atoms): 24 to 343 s each on 16 vCPUs (AMD EPYC, Intel Xeon).", "a search for a fragment's poses with the learned potential PET-MAD (93 atoms): 1,495 s on 16 vCPUs (AMD EPYC).", "a search for a step's saddles with the learned potential PET-MAD (93 atoms): 2,199 s on 16 vCPUs (Intel Xeon).", "rev-vdW-DF2 search for a saddle and its ends in our DFT code, with the learned potential PET-MAD choosing the steps (93 atoms): 2,903 s on 16 vCPUs (AMD EPYC).", "r²SCAN+rVV10 single point on a slab in our DFT code, with a search for lower electronic states, 2 runs (80 to 93 atoms): 124 to 218 s each on 16 vCPUs (Intel Xeon).", "optB88-vdW single point on a slab in our DFT code, with a search for lower electronic states, 2 runs (80 to 93 atoms): 48 to 77 s each on 16 vCPUs (Intel Xeon).", "RPBE single point on a slab in our DFT code, with a search for lower electronic states, 2 runs (80 to 93 atoms): 63 to 85 s each on 16 vCPUs (AMD EPYC, Intel Xeon).", "rev-vdW-DF2 force constants of an adsorbate by finite differences in our DFT code, 3 runs (93 atoms): 435 to 790 s each on 16 vCPUs (AMD EPYC, Intel Xeon)."]}